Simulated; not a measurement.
{"formula": "Ba3Fe2PtO9", "space_group": "P6_3mc", "property": "band gap and magnetic moments under pressure", "method": {"name": "r²SCAN+U (U = 2.5 eV on Fe), from cells of slightly less and more volume with the shape and atoms relaxed, at 0 K", "program": "dft", "known_error": "In our tests of r²SCAN on nine mostly stiff crystals without moments, the gap's dE/d ln V was on average 1.0 eV from the measured one and its dE/dP 7 meV per GPa, though a soft crystal's error per GPa can be many times that, and those tests say nothing of a magnet's slopes."}, "notes": ["The remaining notes are on the crystal's structure and ground state.", "The ground state's band edges weren't searched for again with spin–orbit coupling, so its gap with that may be too wide. The ground state's two gaps alone don't show whether spin–orbit coupling has inverted the bands.", "In our tests on oxides, the gap in r²SCAN with a U missed measured ones by 0.5 eV on average, and was about as often too wide as too narrow.", "r²SCAN+U can choose the wrong magnetic order, or give one to a crystal that really has none."], "caution": "Some of these results are doubtful; see the notes after them.", "structure": {"cell": {"a": 5.699, "c": 14.095}, "sites": [["Ba", "2a", 0, 0, 0], ["Ba", "2b", "1/3", "2/3", 0.1617], ["Ba", "2b", "1/3", "2/3", 0.8377], ["Fe", "2a", 0, 0, 0.2518], ["Fe", "2b", "1/3", "2/3", 0.5978], ["Pt", "2b", "1/3", "2/3", 0.4081], ["O", "6c", 0.1655, 0.8345, 0.3262], ["O", "6c", 0.1719, 0.8281, 0.6647], ["O", "6c", 0.483, 0.517, 0.5021]], "relaxed_in": "r²SCAN+U (U = 2.5 eV on Fe)", "starting_structure": "a guess, made by putting other elements into another crystal's structure, and relaxing or resizing it with learned potentials"}, "values": {"gap_slope_with_pressure_meV_per_GPa": 9.8, "gap_slope_with_log_volume_eV": -1.24, "least_direct_gap_slope_with_log_volume_eV": -1.24, "log_moment_slope_with_log_volume": 0.5, "hydrostatic_bulk_modulus_GPa": 127}, "ground_state": {"method": "r²SCAN+U", "program": "dft", "energy_above_hull_meV_per_atom": 0, "band_gap_eV": 0.22, "band_gap_with_spin_orbit_eV": 0.13, "magnetic_order": "antiferromagnetic"}, "notes_on_the_results": {"notes": ["With 1% less and more volume (steps of 0.01 in ln V), and the shape and atoms relaxed, in the same magnetic order, the pressure changes by +1.31 and −1.24 GPa, which is a bulk modulus of 127 GPa. Each 1% of volume changes a by 0.34% and c by 0.32%.", "The r²SCAN+U gap changes by +14 meV when squeezed and by −11 meV when stretched, so dE/d ln V is −1.24 eV and dE/dP is 9.8 meV per GPa.", "The gap stays direct, so the least direct gap has nearly the same slope.", "The integral of the spin density's size, which is 0.60 μB per atom, changes by −0.51% when squeezed and by +0.49% when stretched, so d ln m/d ln V is 0.50.", "Spin–orbit coupling may invert the bands, and these values, which leave it out, could then be far off."]}, "run_times": {"this_property": ["r²SCAN+U relaxation in a fixed cell, 5 runs (30 atoms, 147 k-points, spin-polarised): from 42 s (1 step) to 2.3 min (7 steps) on 16 vCPUs (AMD EPYC), summing to 8.1 min.", "r²SCAN+U single point with band energies, 3 runs (30 atoms, 147 k-points, spin-polarised): from 34 s to 61 s (both of those: bands at 59 k-points) on 16 vCPUs (AMD EPYC), summing to 2.5 min.", "Together these used 2.8 vCPU-hours."]}}